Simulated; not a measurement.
{"formula": "RbAlH2", "space_group": "Pnma", "property": "relaxed structure and formation energy", "method": {"name": "r²SCAN", "program": "dft", "known_error": "On compounds other than oxides and halides in our tests, it missed measured formation enthalpies by 0.06 eV per atom and volumes by 1.6% on average. Its competing phases and elements may have used any of our builds. Put on one zero, their energies agreed within 0.13 meV per atom in nine of ten, but about one magnetic run in fifty ended in another state."}, "notes": ["A learned potential took the relaxation's first steps, and DFT finished it. No distortion of lower symmetry was looked for, except any that an order of spins or orbitals brings, so the crystal may be unstable against one.", "The hull is built from a list of measured and predicted phases of these elements, in the same method. Most of those were relaxed by a learned potential and then loosely by DFT, which in a few left the potential's cell as it was.", "The formation energy leaves out zero-point energy, which matters with so much hydrogen.", "A label such as H1 counts that element's sites, in the structure's order.", "The formation energy is relative to bcc Rb, fcc Al and H₂ molecules.", "The gap in r²SCAN is typically 20 to 30% too narrow, by our tests."], "structure": {"cell": {"a": 7.493, "b": 4.672, "c": 9.609}, "sites": [["Rb", "4c", 0.1155, 0.25, 0.1718], ["Al", "4c", 0.0681, 0.25, 0.5378], ["H", "4c", 0.1034, 0.25, 0.7101], ["H", "4c", 0.2834, 0.25, 0.4863]], "relaxed_in": "r²SCAN", "before_relaxation": {"source": "a guess, made by putting other elements into another crystal's structure, and relaxing or resizing it with learned potentials", "space_group": "Pnma", "cell": {"a": 7.549, "b": 4.699, "c": 9.656}, "sites": [["Rb", "4c", 0.1168, 0.25, 0.1728], ["Al", "4c", 0.0672, 0.25, 0.5358], ["H", "4c", 0.106, 0.25, 0.7067], ["H", "4c", 0.2805, 0.25, 0.4835]]}}, "values": {"formation_energy_eV_per_atom": -0.247, "energy_above_hull_meV_per_atom": 3, "cohesive_energy_eV_per_atom": 2.5, "band_gap_eV": 1.51, "gap_is_direct": true, "least_direct_gap_eV": 1.51, "density_g_per_cm3": 2.26, "volume_Å3_per_atom": 21.02, "magnetic_order": "none", "dimensions_of_bonding": 3, "is_polar": false, "nearest_neighbours_Å": {"Al–H": 1.68, "Rb–H": 2.92}, "neighbours": {"Rb": "8 H at 2.92 to 3.27 Å", "Al": "2 H at 1.68 and 1.69 Å (98° apart) and 2 Al at 2.65 Å (Al–Al–Al 124°)", "H1": "1 Al at 1.68 Å and 4 Rb (2 at 3.07 and 2 at 3.17 Å)", "H2": "1 Al at 1.69 Å and 4 Rb (1 at 2.92, 2 at 3.03 and 1 at 3.27 Å)"}, "shortest_distances_of_other_pairs_Å": {"Rb–Al": 3.53}, "lowest_mixture_of_other_formulas": [{"formula": "Rb2AlH5", "space_group": "P4/mmm", "share_of_atoms": 0.667, "formation_energy_eV_per_atom": -0.31, "structure_is_by_analogy": true}, {"formula": "RbH", "space_group": "Fm-3m", "share_of_atoms": 0.167, "formation_energy_eV_per_atom": -0.257, "structure_is_from": "the Materials Project"}, {"formula": "Al", "share_of_atoms": 0.167}], "energy_above_that_mixture_meV_per_atom": 3}, "notes_on_the_results": {"notes": ["Another structure of this formula, one from Alexandria in space group Cmcm, lies 4 meV per atom below the crystal, which counts as a tie, and has nearly the same volume.", "The relaxed crystal is itself among the listed phases, one built by analogy with a form of RbGaH₂.", "No moments survive from a start with parallel spins.", "The band gap is direct, at Γ."]}, "run_times": {"relaxation_and_ground_state": ["The learned potential PET-MAD, first guess at the structure, which DFT may not use (16 atoms): 17 s on 4 vCPUs (AMD EPYC).", "r²SCAN single point, 2 runs (16 atoms): 11 s (120 k-points) and 14 s (45 k-points, spin-polarised) on 4 vCPUs (Intel Xeon).", "r²SCAN relaxation (16 atoms, 45 k-points, 7 steps): 4 s on 16 vCPUs (AMD EPYC).", "r²SCAN single point with band energies (16 atoms, 45 k-points, bands at 54 k-points): 3 s on 16 vCPUs (AMD EPYC).", "r²SCAN single point with band energies (16 atoms, 45 k-points, bands at 4 k-points): 8 s on 4 vCPUs (Intel Xeon).", "Together these used 5.2 vCPU-minutes."]}}